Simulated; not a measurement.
{"formula": "VFeRh2", "space_group": "P4/mmm", "property": "orbital make-up of the electronic states", "method": {"name": "r²SCAN, with Löwdin's projections of the states", "program": "our DFT code", "known_error": "In our tests on 61 crystals, our DFT code and VASP agreed within 0.05 eV on a centre and 1 point on a share nine times in ten, but another choice of orbitals often changes a share by 10 to 60% of itself, and typically moves a centre by 0.1 eV, or by 0.3 for an early metal's d and 0.7 for a metal's p."}, "notes": ["Our DFT code projects the states on free atoms' orbitals, made orthogonal by Löwdin's method, and our own script averages over energy, so counts and shares are approximate.", "A shell's centre is the mean energy of the middle 80% of its filled states, over all its element's atoms, and its marks are the means around their 10% and 90% points. Its count includes its share of the bonds, so a formally empty shell has one too.", "Energies are from the Fermi level, and states are counted down to −12 eV, or −17 for V 3d. A shell may have gaps between its marks, so its centre is a mean and needn't be a level. Weight in a distant band can pull a mark far out, and the centre too.", "Densities of states are of both spins, and are converged to about 5%, except beside narrow peaks and in dips. Those at the Fermi level are averaged over about 0.1 eV, so beside a steep edge they take in its tail.", "The rest of the states lies in shells that aren't named, such as most elements' outer s, or in no orbital, as between the atoms. Most metals' empty p shells aren't projected on, so their neighbours' counts and shares take in part of that weight.", "The remaining notes are on the crystal's structure and ground state.", "r²SCAN can give a metal moments that are too large, or that the real one lacks, and can choose the wrong order."], "values": {"filled_shells": {"V 3d": {"electrons_per_atom": 3.8, "centre_eV": -2.21, "lower_mark_eV": -4.7, "upper_mark_eV": -0.3}, "Fe 3d": {"electrons_per_atom": 6.5, "centre_eV": -3.24, "lower_mark_eV": -5.0, "upper_mark_eV": -0.7}, "Rh 4d": {"electrons_per_atom": 8.3, "centre_eV": -2.93, "lower_mark_eV": -5.0, "upper_mark_eV": -0.8}}, "states_at_the_fermi_level_per_eV_per_atom": 0.72, "mean_states_per_eV_per_atom_in_ranges_from_the_fermi_level": {"−1.5 to 0 eV": 1.1, "−0.3 to 0 eV": 0.96, "0 to 0.3 eV": 0.57, "0 to 1.5 eV": 0.89}, "shares_at_the_fermi_level_percent": {"V 3d": 34, "Rh 4d": 32, "Fe 3d": 21, "the rest": 13}, "states_at_the_fermi_level_per_eV_per_atom_of_its_element": {"V 3d": 0.99, "Fe 3d": 0.62, "Rh 4d": 0.46}}, "structure": {"cell": {"a": 3.86, "c": 3.574}, "sites": [["V", "1a", 0, 0, 0], ["Fe", "1c", 0.5, 0.5, 0], ["Rh", "2e", 0, 0.5, 0.5]], "relaxed_in": "r²SCAN", "starting_structure": "a calculated one from the Alexandria database"}, "ground_state": {"method": "r²SCAN", "program": "our DFT code", "energy_above_hull_meV_per_atom": 0, "magnetic_order": "ferrimagnetic"}, "notes_on_the_results": {"notes": ["Within 1.5 eV of the Fermi level the density of states, per eV and atom and averaged over about 0.1 eV, is highest (1.84) at +1.40 eV. Within 1.5 eV of the Fermi level it is lowest (0.48) at +0.30 eV."]}, "run_times": {"this_property": ["Our DFT code, r²SCAN single point with density of states (4 atoms, 810 k-points, 5,202-point k-mesh for the density of states, spin-polarised): 55 s on 4 vCPUs (AMD EPYC)."]}}